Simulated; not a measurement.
{"formula": "TaHS2", "space_group": "R3m", "property": "effective masses", "method": {"name": "r²SCAN+rVV10 without spin–orbit coupling or phonons, as the bare bands' conductivity masses, averaged over each edge's carriers at 300 K", "program": "The DFT code and BoltzTraP2 26.3.1", "known_error": "In our tests against HSE06 with spin–orbit coupling, r²SCAN's mean masses were 8% off for the electrons of 12 semiconductors and 13% off for the holes of nine, which were mostly too light."}, "notes": ["A carrier's mass is the harmonic mean over directions.", "The distance to the next band is the least at one k-point, among the states within 0.1 eV of the edge.", "Spin–orbit coupling on its heavy atoms can change the masses markedly.", "Coordinates of k are in the reciprocal axes of the conventional cell.", "The remaining notes are on the crystal's structure and ground state.", "The gap in r²SCAN+rVV10 is typically 20 to 30% too narrow, by our tests.", "With spin–orbit coupling a gap in r²SCAN+rVV10 is usually too narrow, so it needn't be nearer the real one than the gap without."], "caution": "Some of these results are doubtful; see the notes after them.", "structure": {"cell": {"a": 3.325, "c": 18.994}, "sites": [["Ta", "3a", 0, 0, 0], ["H", "3a", 0, 0, 0.3331], ["S", "3a", 0, 0, 0.581], ["S", "3a", 0, 0, 0.7522]], "relaxed_in": "r²SCAN+rVV10", "starting_structure": "a calculated one from the Alexandria database"}, "values": {"electron_mass_mₑ": 0.71, "electron_masses_by_direction_mₑ": {"in the ab plane": 0.67, "along c": 0.8}, "electron_density_of_states_mass_mₑ": 2.5, "effective_density_of_conduction_states_at_300_K_per_cm3": 9.6e+19, "conduction_bottom_at": "near k = (0.17, 0.17, 0)", "distance_to_the_next_conduction_band_eV": 0.65, "hole_mass_mₑ": 0.85, "hole_masses_by_direction_mₑ": {"in the ab plane": 0.68, "along c": 1.6}, "hole_density_of_states_mass_mₑ": 3.0, "effective_density_of_valence_states_at_300_K_per_cm3": 1.3e+20, "valence_top_at": "near k = (0.06, 0.02, 1.5)", "distance_to_the_next_valence_band_eV": 1.0}, "ground_state": {"method": "r²SCAN+rVV10", "program": "dft", "energy_above_hull_meV_per_atom": 0, "magnetic_order": "none"}, "notes_on_the_results": {"notes": ["HSE06 puts the conduction bottom at Γ, so the electrons' masses may differ from these."]}, "run_times": {"this_property": ["r²SCAN+rVV10 single point with band energies, 6 runs (4 atoms, 196 k-points): from 5 s (bands at 2 k-points) to 13 s (bands at 320 k-points) on 4 vCPUs (Intel Xeon), summing to 56 s.", "BoltzTraP2, band interpolation and Boltzmann transport (4 atoms, 2 bands, 630 irreducible k-points): 16 s on 4 vCPUs (AMD EPYC).", "Together these used 4.8 vCPU-minutes."]}}